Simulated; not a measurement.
{"material": "amorphous SiO₂/largely crystalline HfO₂ with an oxide layer of 50% Ba and 50% Tl", "family": "dipole layers between amorphous silica and largely crystalline hafnia", "design": {"dopant": "Tl", "codopant": "Ba", "share": 50}, "added_cations_1e14_per_cm2": {"Ba": 3.63, "Tl": 3.63}, "method": "Learned potentials made this structure. NEP89 quenched the two films, and PET-MAD relaxed them, and then, with every mass set to 25 u, melted the middle of the stack at 5000 K, held it at 3200 K for 4.5 ps, cooled it to 1400 K in 9 ps and then to 100 K, and relaxed it. r²SCAN at 500 eV (PAW, Γ point, dipole correction) then relaxed it for up to 12 steps, towards 0.12 eV/Å. Atoms tagged 0 stayed where the potentials put them, and those tagged 2 moved as one body. The undoped stacks' and crystalline oxides' values were calculated beforehand in the DFT code, with the same PAW files. A threshold shift is the vacuum step of a blank, which is the same stack with a layer of HfO₂, less this stack's.", "check_against_measurements": "This method missed its check: for six elements, differences between mean shifts were 0.32 V off, where 0.25 was allowed and predicting no change gives 0.44. That supports a large change's direction, and not its size. The other quantities are unchecked. No measured shift was compared for Ba. No measured shift was compared for Tl.", "limits": "There is no silicon channel, gate metal or fixed charge, and the layer was put at the interface by hand. The potentials have no explicit long-range electrostatics. PET-MAD's energies favour large dipoles more than r²SCAN's do, so it probably exaggerates differences between layers. The slab's free faces can set its gap. The melt's height is fixed by an assumed volume for each oxide, which the added thickness mostly repeats.", "note": "This is one small glass. Its step scatters from glass to glass by 0.6 to 1.2 V, depending on the layer, so only the mean of many is a prediction. A state's shares are as the DFT code divides it among the atoms, and another division would give other shares.", "zero_of_the_shifts": "The blank only adds HfO₂ to HfO₂, which should shift nothing, yet its vacuum step lies 0.26 ± 0.05 V from that of the stack with no layer, for an unknown cause. So the zero of these shifts is unsure by about that much, and those from the blank were mostly more negative than the measured ones.", "threshold_shift_of_all_cells_V": {"mean": -1.198, "standard_error": 0.087, "cells": 123, "mean_from_the_stack_with_no_layer": -0.944}, "r2SCAN": {"vacuum_step_hafnia_less_silica_eV": -1.092, "slab_gap_eV": 3.4, "highest_filled_state_shares": {"O": 0.63, "Si": 0.02, "Hf": 0.01, "Tl": 0.33, "Ba": 0.01}, "lowest_empty_state_shares": {"O": 0.27, "Si": 0.01, "Hf": 0.03, "Tl": 0.65, "Ba": 0.04}, "threshold_shift_V": 0.076, "largest_force_left_eV_per_angstrom": 0.102, "dopants": {"Ba": {"effective_coordination_number": 5.92, "oxygen_bond_angstrom": 2.707, "share_of_its_oxygens_on_Si": 0.79, "share_of_its_oxygens_on_Hf": 0.42}, "Tl": {"effective_coordination_number": 2.32, "oxygen_bond_angstrom": 2.513, "share_of_its_oxygens_on_Si": 0.69, "share_of_its_oxygens_on_Hf": 0.31}}, "Si_O_Si_bridges": 42, "oxygens_on_one_Si": 12, "O_O_bonds": 0}, "structure_from_the_learned_potentials": {"cell_angstrom": [10.5, 10.5, 30.0], "elements": "O Si O O O Si Si Si Si O O Si O O O O Si O O O O O O Si O Si O O O O O Si O O O O Si O O Si O O Si O Si Si O O O Si Si Si Si O Si Si O Si O O O Si Si O O O O O O O O O O Hf O O O Hf Hf Hf O O O Hf O O O O Hf Hf Hf Hf O Hf Hf O O O O O Hf Hf O O O Hf Hf Hf O O O O O O O Hf O O O O O O O Hf O O Hf Hf Hf O O Hf O O O O Hf O O O O O O Hf Tl Ba Tl O Ba O O Tl O Tl Ba Ba O O", "tags": "10011101111111000001100011010111011110101011100001010001110100000111000122221112212121111111212211222121222122221112111221121212211122112211221211111111111111", "positions_angstrom": [[4.312, 7.506, 11.71], [4.524, 10.298, 6.102], [1.972, 4.996, 6.648], [3.467, 0.287, 9.996], [2.177, 5.123, 10.964], [3.301, 0.412, 13.614], [3.104, 3.962, 7.218], [7.184, 3.548, 16.464], [5.69, 8.192, 11.236], [10.449, 6.828, 10.943], [6.144, 5.733, 13.175], [9.837, 5.416, 14.007], [1.843, 2.562, 10.037], [7.491, 2.392, 10.073], [4.598, 0.019, 7.74], [3.506, 0.895, 5.439], [0.924, 6.164, 7.113], [7.426, 4.479, 6.495], [9.435, 8.549, 8.812], [0.513, 5.126, 12.918], [6.111, 9.117, 12.498], [1.912, 10.171, 7.043], [0.801, 6.593, 8.682], [9.848, 1.529, 6.446], [8.64, 3.031, 17.2], [7.308, 5.961, 12.123], [3.828, 8.836, 5.878], [7.077, 1.023, 12.217], [4.62, 3.964, 6.551], [3.104, 9.356, 13.262], [3.998, 2.99, 10.812], [0.217, 7.824, 9.606], [3.237, 8.404, 8.396], [9.505, 1.821, 11.957], [2.728, 0.961, 14.986], [1.118, 9.012, 10.14], [2.987, 1.613, 10.757], [7.57, 10.186, 7.695], [7.09, 4.18, 19.15], [2.565, 8.672, 6.922], [10.111, 6.378, 15.29], [9.697, 3.078, 6.853], [8.284, 1.37, 11.08], [6.976, 7.204, 11.105], [3.405, 7.749, 13.057], [2.15, 1.126, 6.322], [9.974, 0.565, 7.759], [9.91, 5.659, 6.729], [6.497, 2.114, 7.082], [2.792, 3.935, 10.086], [7.138, 0.727, 6.512], [6.398, 10.484, 13.275], [8.919, 4.444, 7.201], [8.658, 4.427, 8.819], [4.135, 9.626, 9.025], [7.384, 3.952, 9.68], [5.382, 9.005, 9.87], [1.133, 6.083, 11.779], [6.092, 4.233, 8.697], [7.172, 10.197, 14.634], [2.488, 2.455, 7.218], [8.942, 10.105, 8.577], [6.124, 3.7, 7.154], [1.508, 7.546, 6.439], [8.492, 1.073, 5.667], [7.34, 4.66, 11.134], [8.633, 0.106, 10.106], [8.646, 6.08, 13.063], [3.309, 4.565, 8.683], [6.03, 0.002, 5.566], [0.724, 1.404, 5.589], [1.946, 7.199, 12.609], [3.568, 2.78, 22.743], [5.318, 3.897, 23.025], [0.071, 5.307, 22.543], [5.311, 5.268, 24.494], [3.315, 1.844, 19.045], [7.029, 0.295, 20.418], [6.989, 5.644, 20.428], [7.07, 1.314, 24.134], [7.068, 0.057, 22.552], [6.989, 1.677, 18.9], [1.817, 0.018, 24.506], [5.296, 3.016, 19.235], [7.065, 8.031, 22.735], [7.106, 6.95, 18.858], [1.829, 9.949, 20.803], [10.203, 9.509, 18.739], [9.775, 4.99, 16.848], [3.687, 0.219, 20.356], [0.028, 5.578, 20.43], [1.758, 3.216, 18.816], [3.556, 5.308, 22.543], [8.738, 2.852, 19.32], [8.821, 3.896, 23.028], [8.814, 5.27, 24.495], [1.742, 4.058, 20.795], [5.266, 4.242, 20.91], [8.823, 0.018, 24.504], [5.318, 0.018, 24.508], [5.315, 9.148, 23.035], [3.4, 5.555, 20.464], [3.565, 0.056, 22.551], [5.358, 9.415, 20.87], [0.07, 2.781, 22.745], [3.561, 6.559, 24.128], [1.818, 3.898, 23.031], [10.45, 0.128, 20.375], [0.07, 0.058, 22.547], [0.064, 8.032, 22.738], [5.322, 2.461, 24.554], [1.81, 7.711, 24.558], [8.837, 4.15, 20.95], [5.17, 8.052, 17.006], [8.775, 1.369, 20.691], [3.569, 1.311, 24.134], [1.738, 6.61, 20.21], [5.725, 3.207, 17.183], [9.825, 6.66, 18.101], [1.821, 2.46, 24.561], [5.316, 7.708, 24.556], [8.869, 6.712, 20.671], [7.018, 2.743, 15.064], [7.063, 6.561, 24.124], [3.571, 4.391, 18.847], [7.061, 5.307, 22.539], [5.476, 8.268, 18.92], [8.816, 9.149, 23.031], [0.07, 1.309, 24.135], [0.359, 1.772, 19.231], [4.012, 7.135, 14.381], [8.796, 8.07, 19.137], [7.072, 2.782, 22.74], [8.811, 7.71, 24.555], [3.963, 9.686, 18.7], [5.02, 6.717, 20.203], [1.814, 9.149, 23.031], [3.563, 8.031, 22.744], [5.296, 1.483, 20.662], [1.212, 3.852, 16.958], [1.815, 5.269, 24.505], [8.819, 2.461, 24.561], [8.786, 9.346, 20.891], [0.064, 6.562, 24.128], [2.382, 3.599, 14.981], [6.727, 7.273, 15.184], [0.311, 9.684, 12.151], [4.946, 0.701, 13.649], [5.542, 3.369, 13.033], [7.138, 9.484, 18.807], [9.717, 4.02, 14.815], [1.599, 9.551, 17.268], [2.704, 1.251, 12.316], [3.106, 6.795, 16.514], [9.278, 1.573, 14.483], [5.406, 0.533, 16.556], [10.301, 4.286, 18.894], [7.672, 5.118, 16.383]]}, "structure_after_r2SCAN": {"cell_angstrom": [10.5, 10.5, 30.0], "elements": "O Si O O O Si Si Si Si O O Si O O O O Si O O O O O O Si O Si O O O O O Si O O O O Si O O Si O O Si O Si Si O O O Si Si Si Si O Si Si O Si O O O Si Si O O O O O O O O O O Hf O O O Hf Hf Hf O O O Hf O O O O Hf Hf Hf Hf O Hf Hf O O O O O Hf Hf O O O Hf Hf Hf O O O O O O O Hf O O O O O O O Hf O O Hf Hf Hf O O Hf O O O O Hf O O O O O O Hf Tl Ba Tl O Ba O O Tl O Tl Ba Ba O O", "tags": "10011101111111000001100011010111011110101011100001010001110100000111000122221112212121111111212211222121222122221112111221121212211122112211221211111111111111", "positions_angstrom": [[4.076, 7.534, 11.503], [4.524, 10.298, 6.102], [1.972, 4.996, 6.648], [3.372, 0.253, 9.954], [1.945, 4.985, 10.94], [3.026, 0.378, 13.428], [3.104, 3.962, 7.218], [6.466, 3.675, 16.284], [5.528, 8.158, 11.178], [10.25, 6.711, 10.854], [5.951, 5.748, 13.031], [9.478, 5.514, 13.906], [1.684, 2.518, 9.856], [7.471, 2.388, 10.059], [4.598, 0.019, 7.74], [3.506, 0.895, 5.439], [0.924, 6.164, 7.113], [7.426, 4.479, 6.495], [9.435, 8.549, 8.812], [0.209, 5.092, 12.916], [5.932, 8.958, 12.54], [1.912, 10.171, 7.043], [0.801, 6.593, 8.682], [9.848, 1.529, 6.446], [7.906, 3.164, 17.038], [7.14, 6.006, 12.023], [3.828, 8.836, 5.878], [6.826, 0.878, 12.011], [4.62, 3.964, 6.551], [2.805, 9.316, 13.089], [3.797, 2.913, 10.756], [0.159, 7.78, 9.626], [3.237, 8.404, 8.396], [9.242, 1.766, 12.143], [2.537, 0.91, 14.837], [1.037, 8.923, 10.276], [2.769, 1.558, 10.649], [7.57, 10.186, 7.695], [6.226, 4.379, 18.897], [2.565, 8.672, 6.922], [9.783, 6.423, 15.224], [9.697, 3.078, 6.853], [8.161, 1.32, 11.094], [6.772, 7.161, 10.933], [3.164, 7.73, 12.855], [2.15, 1.126, 6.322], [9.974, 0.565, 7.759], [9.91, 5.659, 6.729], [6.497, 2.114, 7.082], [2.638, 3.881, 10.011], [7.138, 0.727, 6.512], [6.143, 10.443, 13.145], [8.919, 4.444, 7.201], [8.658, 4.427, 8.819], [4.135, 9.626, 9.025], [7.385, 3.944, 9.671], [5.39, 9.088, 9.869], [0.892, 5.959, 11.729], [6.092, 4.233, 8.697], [6.847, 10.29, 14.562], [2.488, 2.455, 7.218], [8.942, 10.105, 8.577], [6.124, 3.7, 7.154], [1.508, 7.546, 6.439], [8.492, 1.073, 5.667], [7.326, 4.66, 11.115], [8.655, 0.118, 10.103], [8.441, 6.344, 12.938], [3.309, 4.565, 8.683], [6.03, 0.002, 5.566], [0.724, 1.404, 5.589], [1.727, 7.085, 12.514], [2.662, 3.07, 22.474], [4.412, 4.187, 22.756], [-0.835, 5.597, 22.274], [4.406, 5.558, 24.224], [2.425, 1.999, 18.799], [6.149, 0.523, 20.157], [6.125, 5.856, 20.158], [6.165, 1.604, 23.865], [6.163, 0.347, 22.283], [6.159, 1.892, 18.644], [0.911, 0.308, 24.237], [4.433, 3.23, 18.964], [6.16, 8.321, 22.466], [6.254, 7.159, 18.584], [0.933, 10.146, 20.562], [9.336, 9.701, 18.475], [9.082, 5.098, 16.671], [2.792, 0.402, 20.082], [-0.844, 5.86, 20.12], [0.915, 3.37, 18.609], [2.65, 5.598, 22.274], [7.901, 3.061, 19.134], [7.916, 4.186, 22.758], [7.909, 5.56, 24.225], [0.875, 4.316, 20.547], [4.385, 4.469, 20.635], [7.918, 0.308, 24.235], [4.413, 0.309, 24.238], [4.41, 9.439, 22.765], [2.526, 5.764, 20.188], [2.659, 0.346, 22.281], [4.482, 9.649, 20.594], [-0.835, 3.071, 22.476], [2.656, 6.849, 23.859], [0.913, 4.188, 22.762], [9.569, 0.334, 20.115], [-0.836, 0.348, 22.277], [-0.842, 8.322, 22.469], [4.416, 2.751, 24.285], [0.905, 8.001, 24.289], [7.953, 4.436, 20.674], [4.436, 8.313, 16.714], [7.895, 1.592, 20.481], [2.664, 1.601, 23.865], [0.891, 6.849, 19.899], [4.945, 3.423, 16.904], [9.017, 6.81, 17.996], [0.915, 2.75, 24.292], [4.41, 7.998, 24.287], [7.986, 6.976, 20.459], [6.423, 2.72, 14.973], [6.157, 6.851, 23.854], [2.713, 4.562, 18.58], [6.155, 5.597, 22.27], [4.607, 8.481, 18.651], [7.91, 9.439, 22.761], [-0.836, 1.6, 23.865], [-0.523, 1.973, 19.033], [3.797, 7.107, 14.16], [7.91, 8.292, 18.917], [6.166, 3.072, 22.471], [7.906, 8.001, 24.286], [3.0, 9.776, 18.473], [4.143, 6.921, 19.902], [0.908, 9.439, 22.762], [2.658, 8.322, 22.475], [4.413, 1.698, 20.358], [0.416, 3.854, 16.714], [0.909, 5.559, 24.236], [7.914, 2.751, 24.292], [7.88, 9.591, 20.62], [-0.842, 6.853, 23.859], [2.083, 3.635, 15.013], [6.235, 7.427, 15.056], [0.027, 9.545, 12.26], [4.663, 0.657, 13.345], [5.406, 3.366, 12.793], [6.257, 9.708, 18.535], [8.986, 4.174, 14.632], [0.829, 9.246, 17.144], [2.347, 1.204, 12.171], [2.638, 6.787, 16.154], [8.876, 1.671, 14.682], [4.881, 0.658, 16.309], [9.507, 4.457, 18.666], [6.984, 5.232, 16.176]]}, "run_times": ["melt and quench of 2 cells with the learned potential PET-MAD, 64 runs (158 atoms): 1,939 to 5,186 s each on 4 vCPUs (AMD EPYC, Intel Xeon).", "r²SCAN relaxation, 123 runs (158 atoms): 122 to 1,612 s each on 16 vCPUs (AMD EPYC, Intel Xeon).", "HSE06 single point, 4 runs (158 atoms): 371 to 1,193 s each on 16 vCPUs (AMD EPYC, Intel Xeon)."]}